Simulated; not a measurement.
{"title": "H* → H(g), at a surface Si atom at a step's edge on H-covered 4H-SiC(000-1) with bilayer steps", "sort": "desorption of a radical", "process": "epitaxy on 4H-SiC from the vapour, or its doping, pretreatment or contamination", "equation": "H* → H(g)", "surface": "H-covered 4H-SiC(000-1) with bilayer steps: the face that ends in C, with a strip of the top bilayer, four zigzag chains wide, that runs along ⟨11-20⟩ and repeats every eight. The slab is two atomic layers thinner between the strips. The site is at the edge that ends in atoms with one dangling bond each. At the other edge, a top atom of Si is bonded to the lower terrace, and one of C bears two H. The terraces are far narrower than an off-axis wafer's, and only one of the polytype's two sorts of bilayer is on top. Each dangling bond bears H. The site is two neighbouring atoms of a step's edge (Si and Si), which each bear H. The step takes place at the first of those two atoms. In the equation, * marks a group on the surface.", "series": [{"series": "desorption of a radical, as the face changes (reaction: H* → H(g); crystal: 4H-SiC; cover of the other sites: H; other atom's group: H)", "what_changes": "the face", "here": "(000-1) with bilayer steps, at a surface Si atom at a step's edge"}, {"series": "desorption of a radical, as the reaction changes (crystal: 4H-SiC; face: (000-1) with bilayer steps; cover of the other sites: H; other atom's group: H; at a surface Si atom at a step's edge)", "what_changes": "the reaction", "here": "H* → H(g)"}], "method": {"slab": "The slab has 6 atomic layers, and was built at the bulk's r²SCAN+rVV10 lattice constants. Its lowest two layers are held, as is the underside's ending of H. The top's reconstruction and cover were chosen, and weren't tested against others. For this record DFT relaxed all but the 96 held atoms of the slab's 232 (Si₈₀C₈₀H₇₂), in a periodic cell of 12.30 by 21.30 Å at 90° (2.62 nm²) that is 20 Å high.", "dft": "Plane-wave PAW DFT in our DFT code, with a cutoff of 510 eV (around which the plane waves fade out), the single k-point (0.25, 0.25), Gaussian smearing of 0.02 eV and a dipole correction. Each gas is one molecule in a box, at the same cutoff. Structures were converged on r²SCAN+rVV10's own forces, to 0.03 eV/Å unless a doubt says otherwise, by our optimiser, in which a learned potential only chooses the next point. Each energy is then a single point with a search for lower electronic states, magnetic ones included. The values in HSE06-D3(BJ), rev-vdW-DF2, RPBE and ωB97M-V are such single points on r²SCAN+rVV10's structures, and not those methods' own minima or saddles. RPBE has no dispersion term, so can put a state that dispersion binds, as it does a large adsorbed molecule, far too high.", "search": "Where a state's sites or forms were searched, that was done with the potential PET-MAD (PET-MAD-S 1.6, learned from r²SCAN without spin), with D3(BJ) added. DFT relaxed the lowest few, and its lowest is given, passing over any that were seen to have split or swapped atoms. A lower form may exist."}, "known_errors": ["Too few measurements were found to check this sort of step. Against the measured barrier to methyl's desorption from GaAs(001), whose face and coverage needn't be ours, r²SCAN+rVV10 was 0.37 eV too low (19% of its size). On the same structures the error was 0.26 eV (13%) in HSE06-D3(BJ), 0.36 eV (18%) in rev-vdW-DF2, 0.74 eV (38%) in RPBE.", "On our structures, mostly of non-metals, VASP's single points repeated 133 of r²SCAN+rVV10's barriers to 0.008 eV on average (1% of their mean size), and 159 reaction energies to 0.012 eV (1%). A finer k-mesh moved such values by under 0.01 eV on average (under 1%), and by 0.17 eV at most.", "Energies are electronic ones, extrapolated to no smearing, with no zero-point, thermal or entropy terms and no spin–orbit coupling. They hold for this slab and coverage, and the slab's size wasn't varied for this case."], "values": [{"quantity": "desorption energy", "definition": "The energy that it takes to break the Si–H bond and carry the radical to the gas, with the surface relaxed before and after. No path between the two was calculated.", "eV": {"r²SCAN+rVV10": 3.9, "HSE06-D3(BJ)": 3.93, "rev-vdW-DF2": 3.97, "RPBE": 3.68, "ωB97M-V": 4.17}, "agreement": "The slab's 4 methods with dispersion agree on the sign, and span 0.27 eV, or 7% of r²SCAN+rVV10's value. RPBE, without dispersion, has the same sign as r²SCAN+rVV10."}], "states": {"about": "All of these are r²SCAN+rVV10's, unless a key names another method. An atom's number is its place in the cell, and a bonded neighbour is any atom within about 1.3 times the sum of the covalent radii, which at a saddle can be a mere contact. Atoms' moments are Hirshfeld's. A slab's gap and edges are those of the whole thin slab at its k-points, surface states and underside included, so they aren't the material's own. Those points omit Γ, so they can overstate even the slab's gap, and serve only to compare states. The dipole is the whole cell's, and is positive where its positive end is on top.", "each": [{"state": "the surface before", "formula": "Si₈₀C₈₀H₇₂", "forms_relaxed_by_dft": 2, "bonded_neighbours_Å": {"Si19": "H231 1.50, C3 1.87, C2 1.87, C47 1.88", "H231": "Si19 1.50"}, "bader_charges_e": {"Si19": 2.88, "H231": -0.71}, "gap_eV": {"r²SCAN+rVV10": 3.29, "HSE06-D3(BJ)": 3.9}, "band_edges_from_the_vacuum_eV": {"r²SCAN+rVV10": {"highest_filled": -4.54, "lowest_empty": -1.25}, "HSE06-D3(BJ)": {"highest_filled": -4.94, "lowest_empty": -1.04}}, "dipole_e_Å": 2.49, "positions_Å": "C2 4.61 9.74 13.12; C3 7.69 9.74 13.12; Si19 6.15 8.87 12.51; C47 6.15 8.87 10.63; H231 6.15 7.47 13.04"}, {"state": "the surface after", "formula": "Si₈₀C₈₀H₇₁", "forms_relaxed_by_dft": 2, "bonded_neighbours_Å": {"Si19": "C2 1.87, C3 1.87, C47 1.88"}, "bader_charges_e": {"Si19": 2.14}, "moments_muB": {"cell": 1.0, "Si19": 0.58}, "gap_eV": {"r²SCAN+rVV10": 1.86, "HSE06-D3(BJ)": 2.3}, "band_edges_from_the_vacuum_eV": {"r²SCAN+rVV10": {"highest_filled": -3.76, "lowest_empty": -1.9}, "HSE06-D3(BJ)": {"highest_filled": -4.06, "lowest_empty": -1.76}}, "dipole_e_Å": 2.49, "positions_Å": "C2 4.61 9.73 13.13; C3 7.69 9.73 13.13; Si19 6.15 8.87 12.50; C47 6.15 8.88 10.62"}, {"state": "H in the gas", "formula": "H", "bonded_neighbours_Å": {"H1": "none"}, "bader_charges_e": {"H1": 0.0}, "moments_muB": {"molecule": 1.0, "H1": 1.0}}]}, "run_times": ["relaxations with the learned potential PET-MAD and D3(BJ), 2 runs (231 to 232 atoms): 38 to 40 s each on 8 vCPUs (Intel Xeon).", "r²SCAN+rVV10 relaxation in our DFT code, with the learned potential PET-MAD choosing the steps, 4 runs (231 to 232 atoms): 91 to 324 s each on 16 vCPUs (AMD EPYC).", "r²SCAN+rVV10 single point in our DFT code, with a search for lower electronic states, 4 runs (231 to 232 atoms): 111 to 196 s each on 16 vCPUs (AMD EPYC).", "rev-vdW-DF2 single point in our DFT code, with a search for lower electronic states, 2 runs (231 to 232 atoms): 72 to 140 s each on 16 vCPUs (AMD EPYC).", "RPBE single point in our DFT code, with a search for lower electronic states, 2 runs (231 to 232 atoms): 70 to 85 s each on 16 vCPUs (AMD EPYC).", "HSE06-D3(BJ) single point in our DFT code, with a search for lower electronic states, 2 runs (231 to 232 atoms): 22 to 25 s each on one H200.", "ωB97M-V single point in our DFT code, with a search for lower electronic states, 2 runs (231 to 232 atoms): 75 to 80 s each on one H200.", "r²SCAN+rVV10 relaxation of a molecule in our DFT code, with the learned potential PET-MAD choosing the steps (1 atoms): 35 s on 8 vCPUs (AMD EPYC).", "r²SCAN+rVV10 single point of a molecule in our DFT code, with a search for lower electronic states (1 atoms): 34 s on 8 vCPUs (AMD EPYC).", "rev-vdW-DF2 single point of a molecule in our DFT code, with a search for lower electronic states (1 atoms): 10 s on 8 vCPUs (AMD EPYC).", "RPBE single point of a molecule in our DFT code, with a search for lower electronic states (1 atoms): 7 s on 8 vCPUs (AMD EPYC).", "HSE06-D3(BJ) single point of a molecule in our DFT code, with a search for lower electronic states (1 atoms): 8 s on 8 vCPUs (AMD EPYC).", "ωB97M-V single point of a molecule in our DFT code, with a search for lower electronic states (1 atoms): 18 s on 8 vCPUs (AMD EPYC)."]}